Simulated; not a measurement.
{"formula": "Ga3AsSe3", "space_group": "Cm", "property": "Seebeck coefficient against doping and temperature", "of": {"carriers": "electrons"}, "method": {"name": "Boltzmann equation at a constant relaxation time, on r²SCAN's bands with spin–orbit coupling and without rVV10", "program": "The DFT code and BoltzTraP2 26.3.1", "known_error": "In our tests on 18 doped crystals with gaps under 1 eV in r²SCAN, it missed 76 measured coefficients by 24 μV/K in the median, and nine in ten by under 100."}, "notes": ["BoltzTraP2 interpolated the bands from 380 k-points that symmetry leaves distinct, and misses further points near the edges by about 1 meV.", "Each mass is that of one parabolic band with as many electrons and the same conductivity or Seebeck coefficient. Those are of the electrons alone, and count the undoped crystal's own among them.", "The values without an axis are for grains of all orientations side by side. In so low a symmetry the axes are the conductivity's principal ones, which are found anew at each doping and temperature.", "While one sign of carrier conducts, the coefficient depends on how the relaxation time changes with energy, and not on its length. The second set of values has scattering in proportion to the density of states, which in doped crystals missed measurements by more, nearly always falling short, and sometimes had the wrong sign.", "Doping only moves the Fermi level in the static crystal's bands, which is crude at 10²¹ per cm³. Phonon drag and polarons are left out, and whether the crystal can be so doped or so heated isn't calculated."], "caution": "Some of these results are doubtful; see the notes after them.", "structure": {"cell": {"a": 12.975, "b": 3.88, "c": 6.787, "beta": 99.2}, "sites": [["Ga", "2a", 0, 0, 0], ["Ga", "2a", 0.2313, 0, 0.7664], ["Ga", "2a", 0.4937, 0, 0.5056], ["As", "2a", 0.4231, 0, 0.8157], ["Se", "2a", 0.1821, 0, 0.0816], ["Se", "2a", 0.6821, 0, 0.5427], ["Se", "2a", 0.9213, 0, 0.3095]], "relaxed_in": "r²SCAN+rVV10", "starting_structure": "a calculated one, made by putting other elements into a structure from the Materials Project or the Crystallography Open Database and relaxing it with the learned potential PET-OMat"}, "values": {"net_doping_per_cm3": [1e+18, 1e+19, 1e+20, 1e+21], "seebeck_coefficient_microvolt_per_K": {"300 K": [-242, -89, -51, null], "600 K": [-344, -172, -104, null], "900 K": [-408, -258, -155, null]}, "seebeck_coefficient_with_scattering_by_density_of_states_microvolt_per_K": {"300 K": [-189, -47, 10, null], "600 K": [-272, -95, 13, null], "900 K": [-322, -143, -9, null]}, "seebeck_coefficient_by_axis_microvolt_per_K": {"best conducting": {"300 K": [-242, -90, -57, null], "600 K": [-349, -178, -110, null], "900 K": [-394, -267, -160, null]}, "second": {"300 K": [-243, -90, -48, null], "600 K": [-346, -172, -101, null], "900 K": [-426, -256, -152, null]}, "third": {"300 K": [-237, -82, -39, null], "600 K": [-332, -158, -92, null], "900 K": [-405, -239, -143, null]}}, "conductivity_over_relaxation_time_1e18_per_ohm_m_s": {"300 K": [0.2, 1.8, 12, null], "600 K": [0.18, 1.6, 11, null], "900 K": [0.16, 1.4, 11, null]}, "conductivity_over_relaxation_time_by_axis_1e18_per_ohm_m_s": {"best conducting": {"300 K": [0.24, 2.2, 16, null], "600 K": [0.22, 2.0, 15, null], "900 K": [0.21, 1.8, 14, null]}, "second": {"300 K": [0.23, 2.1, 13, null], "600 K": [0.21, 1.9, 13, null], "900 K": [0.19, 1.7, 12, null]}, "third": {"300 K": [0.12, 1.1, 5.4, null], "600 K": [0.1, 0.92, 5.1, null], "900 K": [0.089, 0.74, 4.9, null]}}, "undoped_seebeck_coefficient_microvolt_per_K": {"600 K": -444, "900 K": -311}, "undoped_seebeck_coefficient_with_scattering_by_density_of_states_microvolt_per_K": {"600 K": -646, "900 K": -421}, "undoped_seebeck_coefficient_by_axis_microvolt_per_K": {"best conducting": {"600 K": -220, "900 K": -144}, "second": {"600 K": -675, "900 K": -497}, "third": {"600 K": -617, "900 K": -440}}, "undoped_conductivity_over_relaxation_time_1e18_per_ohm_m_s": {"600 K": 0.0025, "900 K": 0.057}, "undoped_conductivity_over_relaxation_time_by_axis_1e18_per_ohm_m_s": {"best conducting": {"600 K": 0.0036, "900 K": 0.086}, "second": {"600 K": 0.0025, "900 K": 0.058}, "third": {"600 K": 0.0013, "900 K": 0.028}}, "undoped_carriers_of_each_sign_per_cm3": {"600 K": 1.2e+16, "900 K": 3.2e+17}, "fermi_level_above_the_conduction_band_bottom_eV": {"300 K": [0.0, 0.11, 0.34, null], "600 K": [-0.07, 0.08, 0.32, null], "900 K": [-0.17, 0.02, 0.28, null]}, "conductivity_mass_in_electron_masses": {"300 K": [0.14, 0.16, 0.24, null], "600 K": [0.16, 0.17, 0.25, null], "900 K": [0.19, 0.2, 0.27, null]}, "seebeck_mass_in_electron_masses": {"300 K": [0.14, 0.15, 0.37, null], "600 K": [0.16, 0.17, 0.41, null], "900 K": [0.22, 0.24, 0.46, null]}, "highest_power_factor_over_relaxation_time_1e10_W_per_m_K2_s": {"300 K": 6.2, "600 K": 22, "900 K": 44}, "doping_at_that_power_factor_per_cm3": {"300 K": 4e+20, "600 K": 4e+20, "900 K": 5e+20}, "seebeck_coefficient_at_that_power_factor_microvolt_per_K": {"300 K": -43, "600 K": -79, "900 K": -108}, "with_a_coefficient_of_at_least_100_microvolt_per_K": {"highest_power_factor_over_relaxation_time_1e10_W_per_m_K2_s": {"300 K": 1.5, "600 K": 14}, "doping_at_that_power_factor_per_cm3": {"300 K": 4e+18, "600 K": 1e+20}, "seebeck_coefficient_at_that_power_factor_microvolt_per_K": {"300 K": -133, "600 K": -100}}, "gap_of_these_bands_eV": 0.82}, "ground_state": {"method": "r²SCAN+rVV10", "program": "dft", "energy_above_hull_meV_per_atom": 10, "magnetic_order": "none"}, "notes_on_the_results": {"notes": ["The undoped crystal's own electrons and holes change the coefficient by 10 μV/K or more up to 10¹⁸ per cm³ at 900 K, and the second set's often at heavier doping and lower temperature too. Those values hang on the gap, and on giving electrons and holes the same relaxation time. r²SCAN usually makes a gap too narrow. HSE06 gives these bands a gap of 1.31 eV.", "The bands have a gap of 0.82 eV, against a gap of 0.82 eV without spin–orbit coupling.", "Within 0.3 eV of their bottom, the conduction bands have minima at Γ (one valley) and at the zone-boundary point k = (1, 0, 0) (one valley, 0.25 eV higher). Here k is in the reciprocal axes of the conventional cell. Valleys with a barrier of under 15 meV between them count as one.", "The undoped values hang on the gap, and the coefficient above all on the assumption that electrons and holes have the same relaxation time. At 600 K they hold only for a perfect crystal, since a real one's defects can outnumber so few carriers. At 300 K the gap is too wide for the sums to give them.", "A null Seebeck coefficient at one doping is where the Fermi level would lie over 0.5 eV beyond the gap, which wasn't calculated.", "The highest power factor is sought among the dopings of 10¹⁷ to 10²¹ per cm³ that give the coefficient the carriers' own sign, and leave the Fermi level within 0.5 eV of the gap. At 300, 600 and 900 K it is still rising at one of those limits. At 300 and 600 K its coefficient is under 100 μV/K in size, so the carriers' own conduction of heat would leave a poor thermoelectric.", "The remaining notes are on the crystal's structure and ground state.", "At its size, the gap in r²SCAN+rVV10 is typically 20 to 40% too narrow, by our tests, and can be under half the real one."]}, "run_times": {"this_property": ["r²SCAN single point, 2 runs (7 atoms): 8 s (60 k-points) and 22 s (240 k-points) on 4 vCPUs (AMD EPYC).", "r²SCAN single point with band energies (7 atoms, 128 k-points, bands at 226 k-points): 17 s on 16 vCPUs (AMD EPYC).", "r²SCAN single point with band energies, 2 runs (7 atoms, 128 k-points): 19 s (bands at 21 k-points) and 20 s (bands at 10 k-points) on 4 vCPUs (AMD EPYC).", "r²SCAN+SOC single point with band energies, 4 runs (7 atoms, 120 k-points): from 22 s (bands at 69 k-points) to 53 s (bands at 22 k-points) on 16 vCPUs, summing to 2.5 min.", "BoltzTraP2, band interpolation and Boltzmann transport (7 atoms, 12 bands, 380 irreducible k-points): 39 s on 4 vCPUs (AMD EPYC).", "BoltzTraP2, band interpolation and search for valleys (7 atoms, 12 bands, 380 irreducible k-points): 25 s on 4 vCPUs (AMD EPYC).", "Together these used 54 vCPU-minutes."]}}